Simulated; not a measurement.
{"formula": "GdCmZr2O7", "space_group": "Imma", "property": "refractive index and optical absorption", "method": {"name": "r²SCAN by independent particles, moved to HSE06's gap, without excitons, local fields, phonons or spin–orbit coupling", "program": "dft", "known_error": "We have no test on magnets, and in our tests on 54 other crystals with direct gaps over 1.2 eV, it missed the refractive index measured below the gap by 3% on average."}, "notes": ["Spin–orbit coupling, which is left out, narrows the band gap by an estimated 0.32 eV, and may move the onsets by as much.", "The onsets share the error of HSE06's gap. We have no test on such magnets, and in our tests on four magnetic dioxides of actinides HSE06 missed the measured gap by 0.3 eV on average.", "The remaining notes are on the crystal's structure and ground state.", "Nearly all the compounds of Cm from which the hull is built are copies of like elements' compounds, so a missing competing phase is likelier than usual.", "The gap in r²SCAN is typically 20 to 30% too narrow, by our tests.", "With spin–orbit coupling a gap in r²SCAN is usually too narrow, so it needn't be nearer the real one than the gap without.", "r²SCAN can choose the wrong magnetic order, or give one to a crystal that really has none."], "values": {"refractive_index_at_long_wavelengths": 2.05, "electronic_permittivity": 4.2, "refractive_index_at_589_nm": 2.09, "birefringence_at_long_wavelengths": 0.002, "birefringence_at_589_nm": 0.003, "abbe_number": 40, "onset_of_direct_absorption_at_1_per_μm_eV": 4.81, "onset_above_band_gap_eV": 0.61, "onset_of_direct_absorption_at_10_per_μm_eV": 5.91, "direct_absorption_at_589_nm_per_μm": 0, "efficiency_of_an_ideal_solar_cell_0.5_μm_thick_by_direct_absorption_percent": 0.0}, "structure": {"cell": {"a": 7.51, "b": 7.514, "c": 10.627}, "sites": [["Gd", "4a", 0, 0, 0], ["Cm", "4c", 0.25, 0.25, 0.25], ["Zr", "4b", 0, 0, 0.5], ["Zr", "4d", 0.25, 0.25, 0.75], ["O", "4e", 0, 0.25, 0.1207], ["O", "4e", 0, 0.25, 0.4135], ["O", "4e", 0, 0.25, 0.8361], ["O", "16j", 0.2121, 0.0392, 0.6244]], "relaxed_in": "r²SCAN", "starting_structure": "a guess, made by putting other elements into another crystal's structure, with its cell estimated from like compounds, by learned potentials and a fit to DFT's volumes"}, "ground_state": {"method": "r²SCAN", "program": "dft", "energy_above_hull_meV_per_atom": 10, "magnetic_order": "antiferromagnetic"}, "notes_on_the_results": {"notes": ["Every transition is moved up by 1.37 eV, which makes the least direct gap 4.44 eV, as in HSE06. The band gap in HSE06 is 4.20 eV, and without phonons nothing is absorbed between the two.", "The transition across r²SCAN's least direct gap, at Γ, is weak: its Kane energy 2|p|²/m is 0.11 eV, as a mean over polarisations (0.22 along a, 0.00 along b and 0.10 along c). The first transition at that point whose mean Kane energy is 1 eV or more lies 1.87 eV higher.", "Direct absorption that is under 1 per μm, but can still matter in a thick piece, begins at the least direct gap of 4.44 eV.", "The polarisations' onsets lie close together: their spread, from where one reaches 1 per μm to where all do, is 0.04 eV.", "Up to 11 eV, the mean ε₂, smoothed by 0.1 eV, has peaks of 5.7 at 7.4 eV and 6.1 at 9.3 eV.", "In a magnet one shift for all transitions is crude, and those within an ion's own shell, which colour many such crystals, are missing. If p, d or f levels of Cm form a band edge, spin–orbit coupling mixes them, which can brighten a weak or forbidden transition, though not one that parity forbids. r²SCAN misplaces the f levels of Gd and Cm, so the transitions from or to them are unreliable."]}, "run_times": {"this_property": ["HSE06 single point with band energies (22 atoms, 3×3×3 k-mesh, bands at 6 k-points, spin-polarised): 8.8 min on 16 vCPUs (Intel Xeon).", "r²SCAN single point with independent-particle optics, 2 runs (22 atoms, 5×5×5 k-mesh, spin-polarised): 2.3 min (1 k-point for the optics, 103 empty bands) and 34 min (133 empty bands, k·p interpolation between the k-points) on 16 vCPUs (Intel Xeon).", "Together these used 12 vCPU-hours."]}}